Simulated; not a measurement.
{"formula": "Y4MgAu5", "space_group": "P4/mmm", "property": "relaxed structure and formation energy", "method": {"name": "r²SCAN", "program": "our DFT code", "known_error": "On alloys and other crystals with few anions or none in our tests, it missed measured formation enthalpies by 0.05 eV per atom and volumes by 1.5% on average. Its competing phases and elements may have used any of our builds. Put on one zero, their energies agreed within 0.13 meV per atom in nine of ten, but about one magnetic run in fifty ended in another state."}, "notes": ["A learned potential took the relaxation's first steps, and DFT finished it. No distortion of lower symmetry was looked for, except any that an order of spins or orbitals brings, so the crystal may be unstable against one.", "The values with spin–orbit coupling rest on a further run, with no atom moved. All the others leave it out. In our tests on six compounds, our DFT code and VASP differed by 0.01 eV per atom on average in the coupling's effect on the formation energy.", "The hull is built from a list of measured and predicted phases of these elements, in the same method. Most of those were relaxed by a learned potential and then loosely by DFT, which in a few left the potential's cell as it was.", "In our tests the cohesive energies of 22 transition metals missed by 0.4 eV per atom on average, and a compound carries its elements' errors in proportion.", "The states at the Fermi level are averaged over about 0.1 eV.", "A label such as Y1 counts that element's sites, in the structure's order.", "The formation energy is relative to hcp Y (ferromagnetic in r²SCAN, unlike the real metal; the moments lower that metal by about 40 meV per Y atom), hcp Mg and fcc Au.", "Our list of phases has no other structure of this formula, so none was compared."], "structure": {"cell": {"a": 3.537, "c": 17.61}, "sites": [["Y", "2g", 0, 0, 0.1885], ["Y", "2g", 0, 0, 0.3966], ["Mg", "1a", 0, 0, 0], ["Au", "1d", 0.5, 0.5, 0.5], ["Au", "2h", 0.5, 0.5, 0.0883], ["Au", "2h", 0.5, 0.5, 0.2941]], "relaxed_in": "r²SCAN", "before_relaxation": {"source": "a calculated one from the Alexandria database", "space_group": "P4/mmm", "cell": {"a": 3.548, "c": 17.883}, "sites": [["Y", "2g", 0, 0, 0.1896], ["Y", "2g", 0, 0, 0.3969], ["Mg", "1a", 0, 0, 0], ["Au", "1d", 0.5, 0.5, 0.5], ["Au", "2h", 0.5, 0.5, 0.0901], ["Au", "2h", 0.5, 0.5, 0.2943]]}}, "values": {"formation_energy_eV_per_atom": -0.847, "energy_above_hull_meV_per_atom": 54, "cohesive_energy_eV_per_atom": 4.38, "band_gap_eV": 0.0, "states_at_fermi_level_per_eV_per_atom": 0.51, "unenhanced_sommerfeld_coefficient_mJ_per_K2_per_mol_of_atoms": 1.2, "density_g_per_cm3": 10.29, "volume_Å3_per_atom": 22.03, "magnetic_order": "none", "formation_energy_with_spin_orbit_eV_per_atom": -0.87, "band_gap_with_spin_orbit_eV": 0.0, "states_at_fermi_level_with_spin_orbit_per_eV_per_atom": 0.51, "dimensions_of_bonding": 3, "is_polar": false, "nearest_neighbours_Å": {"Mg–Au": 2.95, "Y–Au": 3.06}, "neighbours": {"Y1": "8 Au (4 at 3.06 and 4 at 3.12 Å), 1 Mg at 3.32 Å and 5 Y (4 at 3.54 and 1 at 3.66 Å)", "Y2": "8 Au (4 at 3.08 and 4 at 3.09 Å) and 6 Y (4 at 3.54, 1 at 3.64 and 1 at 3.66 Å)", "Mg": "8 Au at 2.95 Å and 2 Y at 3.32 Å", "Au1": "8 Y at 3.09 Å and 6 Au (4 at 3.54 and 2 at 3.63 Å)", "Au2": "4 Mg at 2.95 Å, 4 Y at 3.06 Å and 1 Au at 3.11 Å", "Au3": "8 Y (4 at 3.08 and 4 at 3.12 Å) and 6 Au (4 at 3.54, 1 at 3.62 and 1 at 3.63 Å)"}, "shortest_distances_of_other_pairs_Å": {"Mg–Mg": 3.54}, "lowest_mixture_of_other_formulas": [{"formula": "YAu", "space_group": "Cmcm", "share_of_atoms": 0.6, "formation_energy_eV_per_atom": -0.957, "structure_is_from": "the Materials Project"}, {"formula": "YMgAu2", "space_group": "P6_3/mmc", "share_of_atoms": 0.4, "formation_energy_eV_per_atom": -0.819, "structure_is_from": "OQMD"}], "energy_above_that_mixture_meV_per_atom": 54}, "notes_on_the_results": {"notes": ["No lower state came from starting with parallel or opposed spins."]}, "run_times": {"relaxation_and_ground_state": ["The learned potential PET-MAD, first guess at the structure, which DFT may not use (10 atoms): 12 s on 4 vCPUs (AMD EPYC).", "Our DFT code, r²SCAN single point, 11 runs: from 12 s (10 atoms, 144 k-points, light settings) to 45 s (20 atoms, 72 k-points, spin-polarised, light settings) on 4 vCPUs (Intel Xeon), summing to 4.4 min.", "Our DFT code, r²SCAN single point (20 atoms, 81 k-points, spin-polarised, light settings): 7 s on 16 vCPUs (AMD EPYC).", "Our DFT code, r²SCAN relaxation, 2 runs (10 atoms): 8 s (392 k-points, 4 steps) and 16 s (256 k-points, 5 steps) on 16 vCPUs.", "Our DFT code, r²SCAN single point with band energies (10 atoms, 256 k-points, bands at 130 k-points): 13 s on 16 vCPUs (Intel Xeon).", "Our DFT code, r²SCAN single point with density of states (10 atoms, 98 k-points, 784-point k-mesh for the density of states): 24 s on 4 vCPUs (Intel Xeon).", "Our DFT code, r²SCAN+SOC single point with density of states (10 atoms, 98 k-points, 784-point k-mesh for the density of states): 29 s on 16 vCPUs (Intel Xeon).", "Together these used 39 vCPU-minutes."]}}